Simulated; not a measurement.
{"formula": "Mn3Pd12Al", "space_group": "P4/mmm", "property": "relaxed structure and formation energy", "method": {"name": "r²SCAN", "program": "dft", "known_error": "On magnetic metals in our tests, it missed measured formation enthalpies by 0.08 eV per atom and volumes by 2% on average. Its competing phases and elements may have used any of our builds. Put on one zero, their energies agreed within 0.13 meV per atom in nine of ten, but about one magnetic run in fifty ended in another state."}, "notes": ["A learned potential took the relaxation's first steps, and DFT finished it. No distortion of lower symmetry was looked for, except any that an order of spins or orbitals brings, so the crystal may be unstable against one.", "The hull is built from a list of measured and predicted phases of these elements, in the same method. Most of those were relaxed by a learned potential and then loosely by DFT, which in a few left the potential's cell as it was.", "In our tests the cohesive energies of 22 transition metals missed by 0.4 eV per atom on average, and a compound carries its elements' errors in proportion.", "The states at the Fermi level are averaged over about 0.1 eV.", "A label such as Mn1 counts that element's sites, in the structure's order.", "The formation energy is relative to antiferromagnetic δ-Mn (lower in r²SCAN than its usual form), fcc Pd (ferromagnetic in r²SCAN, unlike the real metal; the moments lower that metal by about 10 meV per Pd atom) and fcc Al.", "Our list of phases has no other structure of this formula, so none was compared.", "r²SCAN can give a metal moments that are too large, or that the real one lacks, and can choose the wrong order."], "caution": "Some of these results are doubtful; see the notes after them.", "structure": {"cell": {"a": 3.9, "c": 15.527}, "sites": [["Mn", "1a", 0, 0, 0], ["Mn", "2g", 0, 0, 0.2518], ["Pd", "1c", 0.5, 0.5, 0], ["Pd", "1d", 0.5, 0.5, 0.5], ["Pd", "2h", 0.5, 0.5, 0.2513], ["Pd", "4i", 0, 0.5, 0.1256], ["Pd", "4i", 0, 0.5, 0.3779], ["Al", "1b", 0, 0, 0.5]], "relaxed_in": "r²SCAN", "before_relaxation": {"source": "a calculated one from the Alexandria database", "space_group": "P4/mmm", "cell": {"a": 3.931, "c": 15.562}, "sites": [["Mn", "1a", 0, 0, 0], ["Mn", "2g", 0, 0, 0.2513], ["Pd", "1c", 0.5, 0.5, 0], ["Pd", "1d", 0.5, 0.5, 0.5], ["Pd", "2h", 0.5, 0.5, 0.2512], ["Pd", "4i", 0, 0.5, 0.1256], ["Pd", "4i", 0, 0.5, 0.3771], ["Al", "1b", 0, 0, 0.5]]}}, "values": {"formation_energy_eV_per_atom": -0.42, "energy_above_hull_meV_per_atom": 16, "cohesive_energy_eV_per_atom": 4.33, "band_gap_eV": 0.0, "states_at_fermi_level_per_eV_per_atom": 0.86, "unenhanced_sommerfeld_coefficient_mJ_per_K2_per_mol_of_atoms": 2.02, "density_g_per_cm3": 10.33, "volume_Å3_per_atom": 14.76, "magnetic_order": "ferromagnetic", "kind_of_order_is_decided_in_this_method": false, "net_moment_μB_per_formula_unit": 14.71, "dimensions_of_bonding": 3, "is_polar": false, "nearest_neighbours_Å": {"Pd–Al": 2.72, "Pd–Pd": 2.72, "Mn–Pd": 2.76}, "neighbours": {"Mn1 and Mn2": "12 Pd at 2.76 Å [cuboctahedron]", "Pd1, Pd3 and Pd4": "4 Mn at 2.76 Å and 8 Pd at 2.76 to 2.77 Å [cuboctahedron]", "Pd2": "8 Pd at 2.72 Å and 4 Al at 2.76 Å [cuboctahedron]", "Pd5": "8 Pd (2 at 2.72, 4 at 2.76 and 2 at 2.77 Å), 2 Al at 2.72 Å and 2 Mn at 2.76 Å [cuboctahedron]", "Al": "12 Pd (8 at 2.72 and 4 at 2.76 Å) [cuboctahedron]"}, "shortest_distances_of_other_pairs_Å": {"Mn–Al": 3.85, "Mn–Mn": 3.9, "Al–Al": 3.9}, "lowest_mixture_of_other_formulas": [{"formula": "MnPd3", "space_group": "I4/mmm", "share_of_atoms": 0.75, "formation_energy_eV_per_atom": -0.364, "structure_is_from": "the Materials Project"}, {"formula": "Pd13Al5", "space_group": "C2/m", "share_of_atoms": 0.188, "formation_energy_eV_per_atom": -0.714, "structure_is_by_analogy": true}, {"formula": "Pd5Al", "space_group": "Pnma", "share_of_atoms": 0.062, "formation_energy_eV_per_atom": -0.463, "structure_is_from": "the Materials Project"}], "energy_above_that_mixture_meV_per_atom": 16}, "notes_on_the_results": {"notes": ["The relaxed crystal is itself among the listed phases, one from Alexandria.", "The magnetic order is undecided, since the lowest states are too close to rank with confidence."]}, "run_times": {"relaxation_and_ground_state": ["The learned potential PET-OMat, first guess at the structure, which DFT may not use (16 atoms): 8 s on 4 vCPUs (AMD EPYC).", "r²SCAN single point, 3 runs (16 atoms, spin-polarised): from 14 s (32 k-points) to 26 s (200 k-points, light settings) on 4 vCPUs (AMD EPYC), summing to 64 s.", "r²SCAN single point, 19 runs (spin-polarised): from 10 s (16 atoms, 243 k-points, light settings) to 5.4 min (64 atoms, 288 k-points) on 16 vCPUs, summing to 17 min.", "r²SCAN relaxation, 5 runs (spin-polarised): from 25 s (16 atoms, 196 k-points, 5 steps) to 9.3 min (64 atoms, 288 k-points, 4 steps) on 16 vCPUs (AMD EPYC), summing to 15 min.", "r²SCAN single point with band energies (16 atoms, 1,152 k-points, bands at 111 k-points, spin-polarised): 71 s on 16 vCPUs (AMD EPYC).", "Together these used 8.8 vCPU-hours."]}}